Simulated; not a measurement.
{"material": "MgNi2Sn", "structure_type": "space group Fm-3m", "space_group": "Fm-3m (225)", "method": "Plane-wave PAW DFT, on a perfect, fully ordered crystal. r²SCAN, PBEsol and RPBE each relaxed it at 0 K within its space group, and searched its primitive cell for a lower electronic or magnetic state. Each keeps its own lattice. The main method is r²SCAN, whose lattice and moments any further method takes, with no such search. Spin–orbit coupling is left out unless it's named. Each film or square line is a flawless single crystal at 295 K, with the bulk's bands, and with walls that are assumed to scatter every electron diffusely. Grain boundaries, liners, surface states and confinement are left out, so the narrowest widths only show that model's limit. It's solved in the relaxation-time approximation, in which each state takes the transport time of the nearest patch of the Fermi surface in the bulk's full Boltzmann solution for scattering by phonons. A mean is over 192 evenly spread orientations, as for long grains in series.", "lab_check": "This model passed its lab check on elemental metals' films. With diffuse faces the main method differed from 16 measured rises in resistivity of thin single-crystal films, of 6 elemental metals and nearly all from one laboratory, by 39% on average (12 too low), where our limit for passing is 50%, and gave about half of the one magnet's. It differed from 12 less certain values by a factor of 1.5 on average. An earlier study of this model missed a stricter limit on more films. Lines are unchecked. No compound has a firm check.", "conventional_cell_by_method": {"r²SCAN": {"a_A": 6.11}, "PBEsol": {"a_A": 6.0919}, "RPBE": {"a_A": 6.2429}}, "primitive_cell_in_r²SCAN": {"vectors_A": [[0.0, 3.055, 3.055], [3.055, 0.0, 3.055], [3.055, 3.055, 0.0]], "fractional_sites": [["Mg", 0.0, 0.0, 0.0], ["Ni", 0.25, 0.25, 0.25], ["Ni", 0.75, 0.75, 0.75], ["Sn", 0.5, 0.5, 0.5]]}, "largest_difference_from_a_fuller_solution_on_the_Cartesian_axes_at_5_to_20_nm_percent": {"r²SCAN": 0.7, "PBEsol": 0.8, "RPBE": 0.9, "r²SCAN with spin–orbit coupling": 0.8}, "widths_nm": [2, 3, 4, 5, 7, 10, 15, 20, 30, 50], "mean_resistivity_uohm_cm": {"r²SCAN": {"bulk": 8.48, "film": [27.6, 22.1, 19.2, 17.3, 15.0, 13.2, 11.7, 10.9, 10.1, 9.4], "line": [50.3, 37.0, 30.2, 26.1, 21.3, 17.6, 14.6, 13.1, 11.5, 10.3]}, "PBEsol": {"bulk": 8.11, "film": [26.8, 21.4, 18.5, 16.7, 14.5, 12.7, 11.2, 10.5, 9.66, 9.01], "line": [49.2, 36.1, 29.4, 25.4, 20.7, 17.0, 14.1, 12.6, 11.1, 9.87]}, "RPBE": {"bulk": 9.72, "film": [29.7, 23.9, 20.8, 18.8, 16.4, 14.5, 13.0, 12.2, 11.3, 10.7], "line": [52.9, 39.1, 32.1, 27.8, 22.9, 19.0, 16.0, 14.4, 12.8, 11.5]}, "r²SCAN with spin–orbit coupling": {"bulk": 8.68, "film": [27.9, 22.4, 19.4, 17.5, 15.2, 13.4, 11.9, 11.1, 10.3, 9.6], "line": [50.6, 37.2, 30.5, 26.3, 21.5, 17.8, 14.8, 13.3, 11.7, 10.5]}}, "least_and_most_of_the_orientations_tried_in_r²SCAN_uohm_cm": {"film": {"5 nm": [15.5, 19.6], "10 nm": [12.0, 14.6], "20 nm": [10.2, 11.6]}, "line": {"5 nm": [23.6, 27.7], "10 nm": [16.1, 18.9], "20 nm": [12.3, 13.9]}}, "by_top_face_in_r²SCAN_uohm_cm": {"(001), with the current along [110]": {"film": {"5 nm": 19.6, "10 nm": 14.6, "20 nm": 11.6}, "line": {"5 nm": 27.0, "10 nm": 18.0, "20 nm": 13.3}}, "(001), with the current at right angles to [110]": {"film": {"5 nm": 19.6, "10 nm": 14.6, "20 nm": 11.6}, "line": {"5 nm": 27.0, "10 nm": 18.0, "20 nm": 13.3}}, "(110), with the current along [1-10]": {"film": {"5 nm": 15.5, "10 nm": 12.0, "20 nm": 10.2}, "line": {"5 nm": 27.0, "10 nm": 18.0, "20 nm": 13.3}}, "(110), with the current at right angles to [1-10]": {"film": {"5 nm": 16.6, "10 nm": 13.1, "20 nm": 11.0}, "line": {"5 nm": 27.7, "10 nm": 18.8, "20 nm": 13.8}}, "(111), with the current along [10-1]": {"film": {"5 nm": 17.3, "10 nm": 13.1, "20 nm": 10.8}, "line": {"5 nm": 27.0, "10 nm": 18.0, "20 nm": 13.2}}, "(111), with the current at right angles to [10-1]": {"film": {"5 nm": 17.3, "10 nm": 13.1, "20 nm": 10.8}, "line": {"5 nm": 25.1, "10 nm": 17.1, "20 nm": 12.8}}}, "mean_resistivity_of_a_10_nm_line": {"range_across_methods_as_percent_of_their_mean": 11.0, "over_copper's_in_the_same_functional": {"r²SCAN": 2.17, "PBEsol": 2.12, "RPBE": 2.19, "r²SCAN with spin–orbit coupling": 2.19}}, "mean_resistivity_of_a_5_nm_line": {"range_across_methods_as_percent_of_their_mean": 9.3, "over_copper's_in_the_same_functional": {"r²SCAN": 1.8, "PBEsol": 1.77, "RPBE": 1.8, "r²SCAN with spin–orbit coupling": 1.81}}, "run_times": ["r²SCAN relaxation of the crystal, with a search for lower electronic states, in the DFT code (4 atoms): 48 s on 32 vCPUs (Intel Xeon).", "PBEsol relaxation of the crystal, with a search for lower electronic states, in the DFT code (4 atoms): 36 s on 32 vCPUs (Intel Xeon).", "RPBE relaxation of the crystal, with a search for lower electronic states, in the DFT code (4 atoms): 56 s on 32 vCPUs (Intel Xeon).", "r²SCAN phonons and phonon-limited resistivity, in the DFT code (4 atoms): 341 s on 32 vCPUs (AMD EPYC).", "PBEsol phonons and phonon-limited resistivity, in the DFT code (4 atoms): 55 s on one H100.", "RPBE phonons and phonon-limited resistivity, in the DFT code (4 atoms): 38 s on one H100.", "r²SCAN with spin–orbit coupling phonons and phonon-limited resistivity, in the DFT code (4 atoms): 83 s on one H100."]}